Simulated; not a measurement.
{"formula": "TiAu2Zn", "space_group": "Fm-3m", "property": "optical response and colour of a metal", "method": {"name": "r²SCAN", "program": "dft", "known_error": "In our tests on 21 metals, its reflectance near 633 nm missed the measured one by 4 percentage points in the median, but by 19 to 28 in copper, TiN and AuAl₂, and in an earlier test by 38 in VN."}, "notes": ["The spectrum is that of independent particles, without local fields or spin–orbit coupling. The free electrons' damping isn't calculated, but taken as 0.1 eV. The transitions between bands are smeared by 0.1 eV, and their lifetimes, which would smooth peaks and dips, are left out.", "A reflectance is a flat surface's at normal incidence, and the colour is that of its mirror reflection in daylight. They and ε are means over polarisations. The film is free-standing and has that mean ε, and the sunlight is AM1.5G. The sphere is far smaller than the wavelength, and a value for a range is a mean over photon energy. The dip is the lowest clear local minimum from 390 to 750 nm, and its place is only rough.", "r²SCAN puts the filled d bands of Au too high, so any transitions from them begin too low, in a true metal by some tenths of an eV.", "The lowest plasmon is taken as the first energy at which ε₁ rises through zero with an ε₂ under 2, or under 5 if that zero is sharp. The strongest peak of energy loss can lie far higher. Over 8 eV ε₁ often grazes zero, so the plasmon can be many eV wide, and another zero could have counted. Its energy hasn't been tested against measurement."], "structure": {"cell": {"a": 6.376}, "sites": [["Ti", "4a", 0, 0, 0], ["Au", "8c", 0.25, 0.25, 0.25], ["Zn", "4b", 0.5, 0.5, 0.5]], "relaxed_in": "r²SCAN", "starting_structure": "a calculated one from the Materials Project"}, "values": {"unscreened_plasma_energy_of_free_electrons_eV": 4.95, "lowest_plasmon_eV": 11.83, "interband_onset_eV": null, "reflectance_percent": {"450 nm": 46, "550 nm": 38, "633 nm": 42, "650 nm": 44}, "permittivity_at_633_nm": {"ε1": 1.4, "ε2": 11}, "dip_in_reflectance": {"wavelength_nm": 570, "reflectance_percent": 37}, "interband_ε2": {"0.5 eV": 32, "0.75 eV": 37, "1 eV": 37, "1.25 eV": 19, "1.5 eV": 14, "2 eV": 11, "3 eV": 15, "5 eV": 13}, "colour_CIELAB": {"L*": 69, "a*": 2, "b*": -7, "C*": 7}, "sunlight_absorbed_by_an_opaque_piece_percent": 46, "daylight_through_a_10_nm_film_percent": 36, "absorption_of_a_small_sphere_in_water_um2_per_um3": {"400 to 700 nm": 14, "700 to 1350 nm": 7.6}, "mean_interband_ε2_from_800_to_2500_nm": 29}, "ground_state": {"method": "r²SCAN", "program": "dft", "energy_above_hull_meV_per_atom": 18, "magnetic_order": "none"}, "notes_on_the_results": {"notes": ["The mean ε₁ first rises through zero at 1.81 eV, but with an ε₂ of 13 that is too damped to count as a plasmon. The lowest zero that is sharp, or has little loss, is the plasmon at 11.83 eV.", "Up to 8 eV, the mean ε₂ of the transitions between bands has local peaks of 39 at 0.9 eV, 18 at 2.6 eV and 15 at 4.7 eV. It is already over 1 at 0.3 eV, the lowest energy that is looked at, so no onset is given. A clear window, in which it stays under 1 just above the plasmon, is looked for only where the plasmon lies under 5 eV.", "Between 0.5 and 5 eV, a small sphere of it in water absorbs with its most prominent peak at 1.96 eV, where its cross-section for each volume is 16 μm² per μm³ and ε is 1.4 + 11i. By 5 eV that cross-section has risen further, to 39. The sphere's plasmon needs ε₁ near −3.5 and a small ε₂."]}, "run_times": {"this_property": ["r²SCAN single point with independent-particle optics (4 atoms, 1,024 k-points, 58 bands, k·p interpolation between the k-points): 22 s on 4 vCPUs (AMD EPYC)."]}}